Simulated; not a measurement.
{"formula": "PuTiF7", "space_group": "P2_1", "property": "relaxed structure and formation energy", "method": {"name": "r²SCAN", "program": "dft", "known_error": "On compounds of Pa to Cm in our tests, with or without rVV10, it missed over 50 measured formation enthalpies by 0.07 to 0.08 eV per atom and 147 volumes by 2.2% on average."}, "notes": ["A learned potential took the relaxation's first steps, and DFT finished it. No distortion of lower symmetry was looked for, except any that an order of spins or orbitals brings, so the crystal may be unstable against one.", "The values with spin–orbit coupling rest on a further run, with no atom moved and the spins started along c. All the others leave it out. With Pa to Cm we haven't tested the coupling's effect on the formation energy against measurement, and it can differ much between functionals and between programs.", "The hull is built from a list of measured and predicted phases of these elements, in the same method. Most of those were relaxed by a learned potential and then loosely by DFT, which in a few left the potential's cell as it was.", "In our tests the cohesive energies of 22 transition metals missed by 0.4 eV per atom on average, and a compound carries its elements' errors in proportion.", "In our tests the cohesive energies of Th to Cm missed by up to 1 eV per atom.", "The density takes Pu's mass number as 244.", "A label such as F1 counts that element's sites, in the structure's order.", "Our list of phases has no other structure of this formula, so none was compared.", "A partly filled 5f shell has several states in r²SCAN, and a calculation can end in one that is up to 0.1 eV per atom above the lowest, with another gap and another ranking of the magnetic orders.", "The moments on plutonium are the spins alone, without the orbital moment, which opposes the spin and is usually as large or larger. The real moments on plutonium, and their order, may be quite different, or they may vanish. With five 5f electrons plutonium's real moment is about 1 μB at most, and with six it is zero, so a larger spin here doesn't mean a larger real moment.", "Plutonium has no stable isotope, so this crystal is radioactive.", "Its two gaps alone don't show whether spin–orbit coupling has inverted the bands.", "With spin–orbit coupling a gap in r²SCAN is usually too narrow, unless the bands are inverted, so it needn't be nearer the real one than the gap without.", "r²SCAN can choose the wrong magnetic order, or give one to a crystal that really has none."], "caution": "Some of these results are doubtful; see the notes after them.", "values": {"formation_energy_eV_per_atom": -3.892, "energy_above_hull_meV_per_atom": 0, "cohesive_energy_eV_per_atom": 5.46, "band_gap_eV": 0.47, "gap_is_direct": true, "least_direct_gap_eV": 0.47, "density_g_per_cm3": 5.17, "volume_Å3_per_atom": 15.16, "magnetic_order": "ferromagnetic", "kind_of_order_is_decided_in_this_method": false, "net_moment_μB_per_formula_unit": 5.0, "formation_energy_with_spin_orbit_eV_per_atom": -3.879, "band_gap_with_spin_orbit_eV": 0.26, "dimensions_of_bonding": 3, "is_polar": true, "nearest_neighbours_Å": {"Ti–F": 1.85, "Pu–F": 2.27}, "neighbours": {"Pu": "8 F at 2.27 to 2.47 Å", "Ti": "6 F at 1.85 to 1.90 Å [TiF₆ octahedron]", "F1": "2 Pu at 2.27 and 2.30 Å (143° apart)", "F2, F3, F4, F5, F6 and F7": "1 Ti at 1.85 to 1.90 Å and 1 Pu at 2.34 to 2.47 Å"}, "lowest_mixture_of_other_formulas": [{"formula": "TiF4", "space_group": "Pnma", "share_of_atoms": 0.556, "formation_energy_eV_per_atom": -3.623, "structure_is_from": "the Materials Project"}, {"formula": "PuF3", "space_group": "P6_3cm", "share_of_atoms": 0.444, "formation_energy_eV_per_atom": -4.194, "structure_is_by_analogy": true}], "energy_above_that_mixture_meV_per_atom": -15}, "structure": {"cell": {"a": 6.058, "b": 5.57, "c": 8.24, "beta": 101.08}, "sites": [["Pu", "2a", 0.1747, 0, 0.1824], ["Ti", "2a", 0.2973, 0.0139, 0.7146], ["F", "2a", 0.0831, 0.6584, 0.0275], ["F", "2a", 0.0548, 0.809, 0.7139], ["F", "2a", 0.1099, 0.2822, 0.7147], ["F", "2a", 0.2471, 1.0062, 0.4859], ["F", "2a", 0.3551, 0.028, 0.9492], ["F", "2a", 0.463, 0.7296, 0.2877], ["F", "2a", 0.4928, 0.2605, 0.2667]], "relaxed_in": "r²SCAN", "before_relaxation": {"source": "a guess, made by putting other elements into another crystal's structure, and relaxing or resizing it with learned potentials", "space_group": "P2_1", "cell": {"a": 6.035, "b": 5.654, "c": 8.171, "beta": 102.17}, "sites": [["Pu", "2a", 0.1616, 0, 0.1923], ["Ti", "2a", 0.3097, 0.0073, 0.7225], ["F", "2a", 0.0668, 0.6708, 0.028], ["F", "2a", 0.0745, 0.7821, 0.7087], ["F", "2a", 0.0979, 0.2598, 0.7038], ["F", "2a", 0.2736, 0.9991, 0.4878], ["F", "2a", 0.3513, 0.0167, 0.9575], ["F", "2a", 0.4612, 0.7384, 0.269], ["F", "2a", 0.4632, 0.2689, 0.2579]]}}, "notes_on_the_results": {"notes": ["Through its 8 F, Pu shares corners with 2 Pu and 6 Ti. Through its 6 F, Ti shares corners with 6 Pu.", "The formation energy is relative to distorted δ-Pu (not its usual form, antiferromagnetic in r²SCAN, unlike the real metal), ω-Ti (lower in r²SCAN than its usual form) and F₂ molecules.", "The magnetic order is undecided, since the lowest states are too close to rank with confidence.", "The band gap is direct, at Γ. Both edges of the gap belong to the majority spin. r²SCAN puts the filled 5f levels of plutonium too high and the empty ones too low, so the real gap may be much wider than r²SCAN's, as it was by 1.5 to 2 eV in our tests of three dioxides."]}, "run_times": {"relaxation_and_ground_state": ["The learned potential PET-OMat, first guess at the structure, which DFT may not use (18 atoms): 10 s on 4 vCPUs (AMD EPYC).", "r²SCAN single point, 4 runs (18 atoms, spin-polarised): from 3.1 min (48 k-points, light settings) to 11 min (36 k-points) on 4 vCPUs (Intel Xeon), summing to 21 min.", "r²SCAN single point, 12 runs (spin-polarised): from 50 s (36 atoms, 24 k-points, light settings) to 3.5 min (18 atoms, 144 k-points) on 16 vCPUs, summing to 24 min.", "r²SCAN relaxation, with its SCF unconverged (18 atoms, 72 k-points, spin-polarised): 77 s on 16 vCPUs (AMD EPYC).", "r²SCAN relaxation (18 atoms, 72 k-points, spin-polarised, 11 steps): 17 min on 16 vCPUs (Intel Xeon).", "r²SCAN single point with band energies, 3 runs (18 atoms, spin-polarised): from 86 s (48 k-points, bands at 17 k-points) to 5.6 min (144 k-points, bands at 161 k-points) on 16 vCPUs (Intel Xeon), summing to 11 min.", "r²SCAN+SOC single point with band energies, 2 runs (18 atoms, 48 k-points): 10 min (bands at 17 k-points) and 24 min (with a search for the band edges over many further k-points) on 16 vCPUs (Intel Xeon).", "Together these used 25 vCPU-hours."]}}